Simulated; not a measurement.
{"formula": "Rb2KRuOF5", "space_group": "I4mm", "property": "Bader charges", "method": {"name": "r²SCAN, with Bader's analysis of the density", "program": "our DFT code", "known_error": "In our tests on over 100 crystals, our DFT code's and VASP's mean charges of an element differed by 0.01 e in the median, and by about 0.3 e at most, in perchlorates, where our DFT code's match a calculation with all the electrons."}, "notes": ["A Bader charge is not an oxidation state: in a salt it's usually smaller, and in an alloy it also counts how the atoms share the space.", "Our own script averages the atoms' charges, and gives any maximum of the density on a bond between two like atoms of a non-metal or metalloid to those atoms.", "The remaining notes are on the crystal's structure and ground state.", "r²SCAN can choose the wrong magnetic order, or give one to a crystal that really has none."], "caution": "The crystal's structure or ground state is in some doubt; see the notes after the results.", "values": {"mean_charges_e": {"Rb": 0.91, "K": 0.88, "Ru": 1.98, "O": -0.93, "F": -0.75}, "mean_basin_volumes_Å3": {"Rb": 26.9, "K": 17.2, "Ru": 11.0, "O": 17.0, "F": 15.8}}, "structure": {"cell": {"a": 6.333, "c": 8.867}, "sites": [["Rb", "4b", 0, 0.5, 0], ["K", "2a", 0, 0, 0.2475], ["Ru", "2a", 0, 0, 0.7596], ["O", "2a", 0, 0, 0.9592], ["F", "2a", 0, 0, 0.5292], ["F", "8c", 0.2225, 0.2225, 0.7468]], "relaxed_in": "r²SCAN", "starting_structure": "a calculated one from the Open Quantum Materials Database"}, "ground_state": {"method": "r²SCAN", "program": "our DFT code", "energy_above_hull_meV_per_atom": 9, "magnetic_order": "antiferromagnetic"}, "notes_on_the_results": {"notes": ["The remaining notes are on the crystal's structure and ground state.", "Without a U, the gap in r²SCAN of a compound with moments on an open d shell can be several times too narrow.", "The ground state leaves out spin–orbit coupling, which is strong on Ru, and can change or remove the moments, and with them the order and any gap."]}, "run_times": {"this_property": ["Our DFT code, r²SCAN single point with Bader charges (20 atoms, 108 k-points, spin-polarised): 22 s on 16 vCPUs (Intel Xeon)."]}}